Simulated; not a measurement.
{"formula": "BaZnV2O7", "space_group": "P2_1/c", "property": "spin–orbit splittings at the band edges", "method": {"name": "r²SCAN with spin–orbit coupling", "program": "dft", "known_error": "In our tests on 11 semiconductors with no atom heavier than tellurium, r²SCAN's split-off energies were typically 5% under the measured ones (in Carrier and Wei, arXiv:cond-mat/0403409), while its gaps are usually too narrow, and its spin splittings have had only one test against measurement (Sakano et al., arXiv:1205.3005)."}, "notes": ["The bands, and so the gap, were made self-consistent with spin–orbit coupling, with no atom moved.", "The crystal has an inversion, which with time reversal keeps every level twofold, so no band's spins are split.", "Coordinates of k are in the reciprocal axes of the conventional cell.", "The remaining notes are on the crystal's structure and ground state.", "In our tests on thirteen oxides of pentavalent V, the gap in r²SCAN was from 13% narrower than the measured one to 30% wider, and more often wider."], "caution": "The crystal's structure or ground state is in some doubt; see the notes after the results.", "structure": {"cell": {"a": 5.561, "b": 15.182, "c": 8.762, "beta": 122.33}, "sites": [["Ba", "4e", 0.069, 0.2161, 0.353], ["Zn", "4e", 0.0728, 0.5494, 0.867], ["V", "4e", 0.4161, 0.0631, 0.2134], ["V", "4e", 0.4165, 0.6323, 0.6668], ["O", "4e", 0.2185, 0.1421, 0.7099], ["O", "4e", 0.2222, 0.5534, 0.1311], ["O", "4e", 0.2397, 0.053, 0.3216], ["O", "4e", 0.2694, 0.7156, 0.5234], ["O", "4e", 0.2976, 0.6369, 0.808], ["O", "4e", 0.312, 0.5268, 0.5581], ["O", "4e", 0.3495, 0.1616, 0.1201]], "relaxed_in": "r²SCAN", "starting_structure": "a calculated one from the Materials Project"}, "values": {"r²SCAN_gap_without_the_coupling_eV": 3.52, "r²SCAN_gap_with_the_coupling_eV": 3.52, "valence_top_at": "Γ", "conduction_bottom_at": "near k = (0, 0.37, 0)", "valence_spin_splitting_meV": 0, "valence_spin_splitting_coefficient_α_eV_Å": 0, "conduction_spin_splitting_meV": 0, "conduction_spin_splitting_coefficient_α_eV_Å": 0}, "ground_state": {"method": "r²SCAN", "program": "dft", "energy_above_hull_meV_per_atom": 0, "magnetic_order": "none"}, "notes_on_the_results": {"notes": ["Without the coupling, neither edge is a threefold level that lies clear of the other bands, so no split-off energy is given.", "The remaining notes are on the crystal's structure and ground state.", "Learned potentials relaxed some other structures of this formula and put them higher, and DFT didn't calculate them, so one may still be lower."]}, "run_times": {"this_property": ["r²SCAN+SOC single point with band energies (44 atoms, 18 k-points, with a search for the band edges over many further k-points): 66 s on 16 vCPUs (AMD EPYC)."]}}